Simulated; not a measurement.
{"formula": "Y6CO5", "space_group": "C2/m", "property": "relaxed structure and formation energy", "method": {"name": "r²SCAN", "program": "dft", "known_error": "On oxides and halides in our tests, it missed measured formation enthalpies by 0.07 eV per atom and volumes by 1% on average. Its competing phases and elements may have used any of our builds. Put on one zero, their energies agreed within 0.13 meV per atom in nine of ten, but about one magnetic run in fifty ended in another state."}, "notes": ["A learned potential took the relaxation's first steps, and DFT finished it. No distortion of lower symmetry was looked for, except any that an order of spins or orbitals brings, so the crystal may be unstable against one.", "The hull is built from a list of measured and predicted phases of these elements, in the same method. Most of those were relaxed by a learned potential and then loosely by DFT, which in a few left the potential's cell as it was.", "In our tests the cohesive energies of 22 transition metals missed by 0.4 eV per atom on average, and a compound carries its elements' errors in proportion.", "The states at the Fermi level are averaged over about 0.1 eV.", "A label such as Y1 counts that element's sites, in the structure's order.", "The formation energy is relative to hcp Y (ferromagnetic in r²SCAN, unlike the real metal; the moments lower that metal by about 40 meV per Y atom), graphite and O₂ molecules.", "Our list of phases has no other structure of this formula, so none was compared."], "values": {"formation_energy_eV_per_atom": -2.729, "energy_above_hull_meV_per_atom": 83, "cohesive_energy_eV_per_atom": 6.61, "band_gap_eV": 0.0, "states_at_fermi_level_per_eV_per_atom": 0.26, "unenhanced_sommerfeld_coefficient_mJ_per_K2_per_mol_of_atoms": 0.62, "density_g_per_cm3": 6.07, "volume_Å3_per_atom": 14.25, "magnetic_order": "none", "dimensions_of_bonding": 3, "is_polar": false, "nearest_neighbours_Å": {"Y–C": 2.39, "Y–O": 2.41}, "neighbours": {"Y1": "1 C at 2.39 Å and 5 O (2 at 2.41, 2 at 2.42 and 1 at 2.46 Å) [YCO₅ octahedron]", "Y2": "1 C at 2.39 Å and 5 O (3 at 2.42, 1 at 2.43 and 1 at 2.48 Å) [YCO₅ octahedron]", "C": "6 Y at 2.39 Å", "O1": "6 Y (4 at 2.43 and 2 at 2.46 Å)", "O2": "6 Y at 2.42 Å", "O3": "6 Y (2 at 2.41, 2 at 2.42 and 2 at 2.48 Å)"}, "shortest_distances_of_other_pairs_Å": {"Y–Y": 3.38}, "lowest_mixture_of_other_formulas": [{"formula": "Y3CO2", "space_group": "Immm", "share_of_atoms": 0.5, "formation_energy_eV_per_atom": -2.398, "structure_is_from": "Alexandria"}, {"formula": "Y2O3", "space_group": "Ia-3", "share_of_atoms": 0.417, "formation_energy_eV_per_atom": -3.871, "structure_is_from": "the Materials Project"}, {"formula": "Y", "share_of_atoms": 0.083}], "energy_above_that_mixture_meV_per_atom": 83}, "structure": {"cell": {"a": 5.931, "b": 10.283, "c": 5.945, "beta": 109.42}, "sites": [["Y", "4i", 0.2473, 0, 0.7542], ["Y", "8j", 0.2464, 0.1643, 0.2463], ["C", "2a", 0, 0, 0], ["O", "2d", 0, 0.5, 0.5], ["O", "4g", 0, 0.333, 0], ["O", "4h", 0, 0.1641, 0.5]], "relaxed_in": "r²SCAN", "before_relaxation": {"source": "a calculated one from the Alexandria database", "space_group": "C2/m", "cell": {"a": 5.964, "b": 10.376, "c": 5.991, "beta": 109.4}, "sites": [["Y", "4i", 0.2473, 0, 0.7551], ["Y", "8j", 0.2459, 0.1636, 0.2461], ["C", "2a", 0, 0, 0], ["O", "2d", 0, 0.5, 0.5], ["O", "4g", 0, 0.3322, 0], ["O", "4h", 0, 0.164, 0.5]]}}, "notes_on_the_results": {"notes": ["Through its 1 C and 5 O, each Y shares edges with 12 Y, and corners with 6 Y (Y–C/O–Y 179 to 180°).", "No lower state came from starting with parallel spins."]}, "run_times": {"relaxation_and_ground_state": ["The learned potential PET-MAD, first guess at the structure, which DFT may not use (12 atoms): 13 s on 4 vCPUs (AMD EPYC).", "r²SCAN single point, 2 runs (12 atoms): 14 s (63 k-points, spin-polarised) and 15 s (192 k-points, light settings) on 4 vCPUs (AMD EPYC).", "r²SCAN single point, 3 runs (12 atoms): from 8 s (192 k-points, spin-polarised, light settings) to 12 s (525 k-points) on 16 vCPUs (AMD EPYC), summing to 29 s.", "r²SCAN relaxation, 2 runs (12 atoms): 15 s (240 k-points, 5 steps) and 18 s (525 k-points, 4 steps) on 16 vCPUs (AMD EPYC).", "r²SCAN single point with band energies (12 atoms, 294 k-points, bands at 402 k-points): 14 s on 16 vCPUs (AMD EPYC).", "Together these used 23 vCPU-minutes."]}}